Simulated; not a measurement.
{"formula": "K3Hg2Cl2F5", "space_group": "I4/mmm", "property": "electric field gradients and quadrupole couplings", "method": {"name": "r²SCAN", "program": "dft", "known_error": "These runs use's own PAW data, which differ from the ground state's."}, "notes": ["The gradients are for atoms at rest. Vzz is the tensor's principal value of largest size. A coupling is the size of eQVzz/h, for the isotope's tabulated quadrupole moment Q (Stone, IAEA, INDC(NDS)-0833, 2021). A site's number counts its element's sites in the structure's order.", "Spin–orbit coupling is left out, which can move the gradients at and beside Hg. In our tests it moved some heavy elements' by next to nothing, and Bi's in Bi₂Se₃ by over half.", "We haven't compared a gradient at Hg with measurement, so the known error doesn't cover it.", "The remaining notes are on the crystal's structure and ground state.", "The gap of a halide in r²SCAN is typically 25 to 35% too narrow, by our tests."], "structure": {"cell": {"a": 4.602, "c": 23.669}, "sites": [["K", "2a", 0, 0, 0], ["K", "4e", 0, 0, 0.1637], ["Hg", "4e", 0, 0, 0.4058], ["Cl", "4e", 0, 0, 0.3], ["F", "2b", 0, 0, 0.5], ["F", "8g", 0, 0.5, 0.0864]], "relaxed_in": "r²SCAN", "starting_structure": "a calculated one from the Alexandria database"}, "values": {"sites": {"K1": {"Vzz_1e21_V_per_m2": 0.62, "asymmetry": 0.0, "isotope": "39K", "quadrupole_coupling_size_MHz": 0.902, "highest_NQR_line_MHz": 0.451}, "K2": {"Vzz_1e21_V_per_m2": 0.057, "asymmetry": 0.0, "isotope": "39K", "quadrupole_coupling_size_MHz": 0.083, "highest_NQR_line_MHz": 0.042}, "Hg": {"Vzz_1e21_V_per_m2": -11.0, "asymmetry": 0.0, "Vzz_axis": "along c (towards a neighbouring F)", "isotope": "201Hg", "quadrupole_coupling_size_MHz": 103, "highest_NQR_line_MHz": 51.5}, "Cl": {"Vzz_1e21_V_per_m2": 12.8, "asymmetry": 0.0, "isotope": "35Cl", "quadrupole_coupling_size_MHz": 25.2, "highest_NQR_line_MHz": 12.6}, "F1": {"Vzz_1e21_V_per_m2": 12.7, "asymmetry": 0.0}, "F2": {"Vzz_1e21_V_per_m2": 9.09, "asymmetry": 0.15}}}, "ground_state": {"method": "r²SCAN", "program": "dft", "energy_above_hull_meV_per_atom": 20, "magnetic_order": "none"}, "run_times": {"this_property": ["r²SCAN single point with electric field gradients (12 atoms, 144 k-points): 26 s on 4 vCPUs (Intel Xeon)."]}}